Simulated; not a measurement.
{"formula": "C18H12N2O4", "space_group": "P-1", "property": "effective masses", "method": {"name": "r²SCAN+rVV10 without spin–orbit coupling or phonons, as the bare bands' conductivity masses, averaged over each edge's carriers at 300 K", "program": "The DFT code and BoltzTraP2 26.3.1"}, "notes": ["A carrier's mass is the harmonic mean over directions.", "The distance to the next band is the least at one k-point, among the states within 0.1 eV of the edge.", "Values are capped at 50 mₑ. A heavier mass is only rough, and the interpolation's noise can make it far too light.", "Coordinates of k are in the reciprocal axes of the conventional cell.", "The remaining notes are on the crystal's structure and ground state.", "In a crystal of molecules, the gap in r²SCAN+rVV10 was typically 35 to 45% narrower than by G₀W₀ in our tests."], "values": {"electron_mass_mₑ": 6.2, "electron_masses_by_direction_mₑ": {"at 10° from b": 3.4, "at 23° from the normal to the bc plane": 8.0, "at 5° from [10−1]": 15}, "electron_density_of_states_mass_mₑ": 7.2, "effective_density_of_conduction_states_at_300_K_per_cm3": 4.8e+20, "conduction_bottom_at": "zone-boundary point k = (0.5, 0, −0.5)", "distance_to_the_next_conduction_band_eV": 0.26, "hole_mass_mₑ": 4.3, "hole_masses_by_direction_mₑ": {"at 22° from a": 2.1, "at 17° from b": 4.5, "normal to the ab plane": "over 50"}, "hole_density_of_states_mass_mₑ": 6.6, "effective_density_of_valence_states_at_300_K_per_cm3": 4.3e+20, "valence_top_at": "zone-boundary point k = (0.5, 0, 0)", "distance_to_the_next_valence_band_eV": 0.17}, "structure": {"cell": {"a": 5.629, "b": 6.945, "c": 10.095, "alpha": 105.07, "beta": 105.59, "gamma": 94.86}, "sites": [["C", "2i", 0.0179, 0.2796, 0.0856], ["C", "2i", 0.0586, 0.3378, 0.2417], ["C", "2i", 0.081, 0.8314, 0.2111], ["C", "2i", 0.1549, 0.2692, 0.8784], ["C", "2i", 0.206, 0.324, 0.0267], ["C", "2i", 0.2187, 0.8212, 1.004], ["C", "2i", 0.2677, 0.878, 0.1521], ["C", "2i", 0.3119, 0.284, 0.5235], ["C", "2i", 0.3598, 0.4555, 0.47], ["H", "2i", 0.1177, 0.875, 0.3268], ["H", "2i", 0.2485, 0.5691, 0.505], ["H", "2i", 0.2983, 0.3043, 0.8312], ["H", "2i", 0.3604, 0.8547, 0.9552], ["H", "2i", 0.3892, 0.402, 0.0969], ["H", "2i", 0.4504, 0.9583, 0.2221], ["O", "2i", 0.1015, 0.6623, 0.6988], ["O", "2i", 0.3068, 0.3935, 0.3177], ["N", "2i", 0.2825, 0.1472, 0.5654]], "relaxed_in": "r²SCAN+rVV10", "starting_structure": "a measured one from the Crystallography Open Database"}, "ground_state": {"method": "r²SCAN+rVV10", "program": "dft", "energy_above_hull_meV_per_atom": 294, "magnetic_order": "none"}, "notes_on_the_results": {"notes": ["The valence band comes within 0.02 eV of its top at the zone-boundary point k = (0.5, 0, −0.5) too.", "Holes, whose edge lies at the zone-boundary point k = (0.5, 0, 0): 2.09 mₑ at 22° from a, 4.51 at 17° from b and 9400 normal to the ab plane, with a harmonic mean of 4.28. Their band comes within 0.02 eV of that edge at the zone-boundary point k = (0.5, 0, −0.5), where the gap counts as direct. Their density-of-states mass, with all bands and valleys, is 6.64 mₑ. At the edge's own wavevector, the next band lies 0.31 eV lower. Among the states within 0.1 eV of the edge, that vertical distance falls to about 0.17 eV.", "The remaining notes are on the crystal's structure and ground state.", "Its volume ends 8% smaller than in the measured structure from which it began. The calculation leaves out thermal and zero-point expansion."], "on_the_method": {"known_error": "We have no test on crystals of molecules or on bands as narrow as its electrons' and holes', whose masses depend strongly on the functional, and whose real carriers often hop as small polarons."}}, "run_times": {"this_property": ["r²SCAN+rVV10 single point with band energies, 6 runs (36 atoms, 30 k-points): from 4 s (bands at 1 k-point) to 18 s (bands at 320 k-points) on 16 vCPUs (AMD EPYC), summing to 69 s.", "BoltzTraP2, band interpolation and Boltzmann transport (36 atoms, 4 bands, 531 irreducible k-points): 5 s on 4 vCPUs (AMD EPYC).", "Together these used 19 vCPU-minutes."]}}